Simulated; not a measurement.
{"formula": "Ag2SiP2", "space_group": "I-42d", "property": "effective masses", "method": {"name": "r²SCAN without spin–orbit coupling or phonons, as the bare bands' conductivity masses, averaged over each edge's carriers at 300 K", "program": "The DFT code and BoltzTraP2 26.3.1"}, "notes": ["A carrier's mass is the harmonic mean over directions.", "The distance to the next band is the least at one k-point, among the states within 0.1 eV of the edge.", "Coordinates of k are in the reciprocal axes of the conventional cell."], "caution": "Some of these results are doubtful; see the notes after them.", "structure": {"cell": {"a": 6.562, "c": 8.524}, "sites": [["Ag", "8d", 0.4483, 0.25, 0.125], ["Si", "4a", 0, 0, 0], ["P", "8d", 0.8302, 0.25, 0.125]], "relaxed_in": "r²SCAN", "starting_structure": "a calculated one from the Materials Project"}, "values": {"electron_mass_mₑ": 0.21, "electron_masses_by_direction_mₑ": {"in the ab plane": 0.15, "along c": 0.64}, "electron_density_of_states_mass_mₑ": 0.36, "effective_density_of_conduction_states_at_300_K_per_cm3": 5.3e+18, "conduction_bottom_at": "near k = (0, 0, 0.14)", "distance_to_the_next_conduction_band_eV": 0.91, "hole_mass_mₑ": 0.28, "hole_masses_by_direction_mₑ": {"in the ab plane": 0.4, "along c": 0.18}, "hole_density_of_states_mass_mₑ": 0.29, "effective_density_of_valence_states_at_300_K_per_cm3": 3.8e+18, "valence_top_at": "Γ", "distance_to_the_next_valence_band_eV": 0.87}, "ground_state": {"method": "r²SCAN", "program": "dft", "energy_above_hull_meV_per_atom": 0, "magnetic_order": "none"}, "notes_on_the_results": {"notes": ["HSE06 puts the conduction bottom at Γ, so the electrons' masses may differ from these.", "The gap of these bands, 0.36 eV, is well under HSE06's with spin–orbit coupling, 0.62, so a light band's mass is probably too light.", "The remaining notes are on the crystal's structure and ground state.", "In r²SCAN, a gap as narrow as this crystal's is often half the real one, or less."], "on_the_method": {"known_error": "These bands' gap is far from HSE06's, which our tests don't cover, and a light band's mass can then be off by a factor of two or more."}}, "run_times": {"this_property": ["r²SCAN single point with band energies, 4 runs (10 atoms, 5×5×5 k-mesh): from 5 s (bands at 1 k-point) to 14 s (bands at 88 k-points) on 4 vCPUs (AMD EPYC), summing to 41 s.", "r²SCAN single point with band energies, 3 runs (10 atoms, 5×5×5 k-mesh): from 11 s (bands at 118 k-points) to 12 s (bands at 320 k-points) on 16 vCPUs (AMD EPYC), summing to 34 s.", "BoltzTraP2, band interpolation and Boltzmann transport (10 atoms, 3 bands, 294 irreducible k-points): 9 s on 4 vCPUs (AMD EPYC).", "Together these used 12 vCPU-minutes."]}}